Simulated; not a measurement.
{"formula": "GeSCl", "space_group": "Cm", "property": "relaxed structure and formation energy", "method": {"name": "r²SCAN+rVV10", "program": "dft", "known_error": "On crystals of molecules or chains in our tests, it missed measured formation enthalpies by 0.07 eV per atom and volumes by 3% on average. Its competing phases and elements may have used any of our builds. Put on one zero, their energies agreed within 0.13 meV per atom in nine of ten, but about one magnetic run in fifty ended in another state."}, "notes": ["The hull is built from a list of measured and predicted phases of these elements, in the same method. Most of those were relaxed by a learned potential and then loosely by DFT, which in a few left the potential's cell as it was.", "A label such as Ge1 counts that element's sites, in the structure's order.", "Our list of phases has no other structure of this formula, so none was compared.", "The gap in r²SCAN+rVV10 is typically 20 to 30% too narrow, by our tests."], "structure": {"cell": {"a": 12.937, "b": 3.519, "c": 7.007, "beta": 95.69}, "sites": [["Ge", "2a", 0, 0, 0], ["Ge", "2a", 0.2806, 0, 0.788], ["S", "2a", 0.372, 0, 0.0734], ["S", "2a", 0.6733, 0, 0.7512], ["Cl", "2a", 0.0791, 0, 0.2943], ["Cl", "2a", 0.3871, 0, 0.5725]], "relaxed_in": "r²SCAN+rVV10", "before_relaxation": {"source": "a calculated one from the Alexandria database", "space_group": "Cm", "cell": {"a": 14.057, "b": 3.562, "c": 7.615, "beta": 97.08}, "sites": [["Ge", "2a", 0, 0, 0], ["Ge", "2a", 0.2877, 0, 0.7946], ["S", "2a", 0.3794, 0, 0.0571], ["S", "2a", 0.6873, 0, 0.7645], ["Cl", "2a", 0.0655, 0, 0.2812], ["Cl", "2a", 0.3806, 0, 0.5884]]}}, "values": {"formation_energy_eV_per_atom": -0.633, "energy_above_hull_meV_per_atom": 48, "cohesive_energy_eV_per_atom": 3.45, "band_gap_eV": 1.82, "gap_is_direct": false, "least_direct_gap_eV": 2.03, "density_g_per_cm3": 2.93, "volume_Å3_per_atom": 26.45, "magnetic_order": "none", "dimensions_of_bonding": 1, "is_polar": true, "nearest_neighbours_Å": {"Ge–Cl": 2.14, "Ge–S": 2.22}, "neighbours": {"Ge1": "1 Cl at 2.21 Å and 2 S at 2.50 Å [GeClS₂ trigonal pyramid]", "Ge2": "1 Cl at 2.14 Å and 3 S (1 at 2.22 and 2 at 2.24 Å) [GeClS₃ tetrahedron, angles 104 to 112°]", "S1": "3 Ge (1 at 2.22 and 2 at 2.50 Å)", "S2": "2 Ge at 2.24 Å (104° apart)", "Cl1": "1 Ge at 2.21 Å", "Cl2": "1 Ge at 2.14 Å"}, "shortest_distances_of_other_pairs_Å": {"Ge–Ge": 3.52}, "lowest_mixture_of_other_formulas": [{"formula": "GeS2", "space_group": "I-42d", "share_of_atoms": 0.5, "formation_energy_eV_per_atom": -0.399, "structure_is_from": "the Materials Project"}, {"formula": "GeCl4", "space_group": "P2_1/c", "share_of_atoms": 0.417, "formation_energy_eV_per_atom": -1.155, "structure_is_from": "the Materials Project"}, {"formula": "Ge", "share_of_atoms": 0.083}], "energy_above_that_mixture_meV_per_atom": 48}, "notes_on_the_results": {"notes": ["DFT reaches this structure both by itself and after a learned potential has taken the relaxation's first steps. No distortion of lower symmetry was looked for, except any that an order of spins or orbitals brings, so the crystal may be unstable against one.", "Through its 2 S and 1 Cl, Ge1 shares corners with 4 Ge (Ge–S–Ge 89 to 97°). Through its 3 S and 1 Cl, Ge2 shares corners with 4 Ge (Ge–S–Ge 97 to 104°).", "The strongest bonds, judged by their lengths, form chains, and the shortest contact between those is Ge–S at 3.45 Å.", "The formation energy is relative to diamond Ge, orthorhombic S₈ and Cl₂ molecules.", "No moments survive from a start with parallel spins.", "The band gap is indirect, from a point near k = (0, 0.14, 0.5) to Γ. The least direct gap lies at the zone-boundary point k = (0, 0, 0.5). Here k is in the reciprocal axes of the conventional cell."]}, "run_times": {"relaxation_and_ground_state": ["The learned potential PET-MAD, first guess at the structure, which DFT may not use (6 atoms): 11 s on 4 vCPUs (Intel Xeon).", "r²SCAN+rVV10 single point, 2 runs (6 atoms, 60 k-points, spin-polarised): 20 to 24 s each on 4 vCPUs (Intel Xeon).", "r²SCAN+rVV10 relaxation, 4 runs (6 atoms): from 17 s (80 k-points, 2 steps) to 39 s (60 k-points, 11 steps) on 4 vCPUs (Intel Xeon), summing to 99 s.", "r²SCAN+rVV10 relaxation (6 atoms, 270 k-points, 2 steps): 11 s on 16 vCPUs (Intel Xeon).", "r²SCAN+rVV10 single point with band energies, 2 runs (6 atoms, 80 k-points): 10 s (bands at 18 k-points) and 22 s (bands at 113 k-points) on 4 vCPUs (Intel Xeon).", "Together these used 15 vCPU-minutes."]}}